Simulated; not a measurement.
{"formula": "InSiS3", "space_group": "P-31m", "property": "surface energy and band edges", "of": {"face": "(2 -1 -1 5)", "termination": "S (out of In2S6), with 3 S (out of In2S6) at 1.20 Å, Si at 1.31 Å, In2S3 (out of In2S6) at 2.39 Å, Si at 2.52 Å, Si at 3.39 Å, In2S5 (out of In2S6) at 3.57 Å and Si at 3.73 Å beneath it as cut"}, "method": {"name": "r²SCAN+rVV10 on a slab, with HSE06 for the band edges that are marked so", "program": "dft", "known_error": "In our tests on ten faces, ionisation energies were on average 0.4 eV off in HSE06 and 0.8 in r²SCAN, and up to 1.1 and 1.7 too low (MgO), and seven faces' affinities 0.3 and 0.4 eV off on average, and up to 0.9 and 1.2; the surface energy is untested."}, "notes": ["The band edges are the crystal's own, and leave out the face's states in the gap.", "Layers, chains or molecules can stay where the learned potential left them, with forces under the limit, so the outer atoms' moves are unsure.", "The cut isn't flat, but goes round some atoms.", "The cut breaks 4.4 In–S (2.67 Å) bonds per nm², for the two new faces together.", "The slab is bare and stoichiometric. A learned potential (PET-OMat) chose its cut and starting positions, from which r²SCAN+rVV10 relaxed it, with its middle held. A reconstruction may have been missed.", "The remaining notes are on the crystal's structure and ground state.", "The gap in r²SCAN+rVV10 is typically 20 to 30% too narrow, by our tests."], "structure": {"cell": {"a": 6.209, "c": 6.546}, "sites": [["In", "2c", "1/3", "2/3", 0], ["Si", "2e", 0, 0, 0.1721], ["S", "6k", 0.3324, 0, 0.2568]], "relaxed_in": "r²SCAN+rVV10", "starting_structure": "a calculated one from the Alexandria database", "slab": {"atoms": 140, "thickness_A": 16.9, "surface_cell": {"a": 10.75, "b": 17.68, "gamma": 72.3}}}, "values": {"surface_energy_J_per_m2": 0.45, "ionisation_energy_eV": 6.93, "electron_affinity_eV": 5.31, "ionisation_energy_hse06_eV": 7.3, "electron_affinity_hse06_eV": 5.18, "gap_at_face_eV": 0.7, "filled_surface_states_above_valence_top_eV": 0.93, "tensile_surface_stress_averaged_over_directions_N_per_m": 0.2, "outer_atoms_move_out_from_slab_middle_A": {"S": 0.7}}, "ground_state": {"method": "r²SCAN+rVV10", "program": "dft", "energy_above_hull_meV_per_atom": 0, "magnetic_order": "none"}, "notes_on_the_results": {"notes": ["Another cut of this face gives 0.34 J/m²."]}, "run_times": {"this_property": ["The learned potential PET-OMat, first guess at the structure, which DFT may not use (10 atoms): 17 s on 4 vCPUs (Intel Xeon).", "The learned potential PET-OMat, screening and relaxations of candidate slabs, 3 runs (at most 128 atoms): from 2.5 min to 4.2 min (both of those: 1 face) on 16 vCPUs, summing to 10 min.", "r²SCAN+rVV10 relaxation in a fixed cell (20 atoms, 9 k-points, cell with vacuum, 2 steps): 13 s on 4 vCPUs (Intel Xeon 6975P-C).", "r²SCAN+rVV10 single point, 2 runs: 6 s (10 atoms, 4×4×4 k-mesh) and 12 s (20 atoms, 16 k-points, cell with vacuum) on 4 vCPUs (Intel Xeon 6975P-C).", "r²SCAN+rVV10 relaxation in a fixed cell, 7 runs (cell with vacuum): from 11 s (30 atoms, 9 k-points, 2 steps) to 3.6 min (140 atoms, 9 k-points, 8 steps) on 16 vCPUs (AMD EPYC), summing to 9.2 min.", "r²SCAN+rVV10 single point, 4 runs: from 7 s (20 atoms, 4 k-points, cell with vacuum) to 21 s (30 atoms, 16 k-points, cell with vacuum) on 4 vCPUs (AMD EPYC), summing to 55 s.", "r²SCAN+rVV10 single point, 10 runs: from 11 s (10 atoms, 252 k-points) to 1.8 min (140 atoms, 9 k-points, cell with vacuum) on 16 vCPUs (AMD EPYC), summing to 7.9 min.", "r²SCAN+rVV10 single point with band energies, 4 runs (cell with vacuum): from 12 s (30 atoms, 16 k-points, bands at 7 k-points) to 3.8 min (140 atoms, 4 k-points, bands at 14 k-points) on 16 vCPUs (AMD EPYC), summing to 9.8 min.", "r²SCAN+rVV10 single point with band energies (10 atoms, 4×4×4 k-mesh, bands at 1 k-point): 8 s on 4 vCPUs (AMD EPYC).", "HSE06 single point with band energies (10 atoms, 4×4×4 k-mesh, bands at 3 k-points): 14 s on 16 vCPUs (AMD EPYC 9R45).", "HSE06 single point, 4 runs (cell with vacuum): from 9 s (20 atoms, 4 k-points) to 3.5 min (90 atoms, 2 k-points) on 16 vCPUs (AMD EPYC), summing to 7.6 min.", "Together these used 12 vCPU-hours.", "These runs were for 4 cuts of its faces together."]}}